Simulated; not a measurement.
{"formula": "CaMg3(CO3)4", "space_group": "R32", "property": "point defect", "of": {"defect": "O vacancy", "site": ["O", "18f", 0.0106, 0.2088, 0.1826]}, "method": {"name": "DD-RSH-CAM supercell at one k-point, with the atoms held where r²SCAN left them after a search in PBEsol, and corrected for its size", "program": "VASP 6.6.1, with our DFT code for the band gap and the permittivities, and pydefect 0.10.1 for the correction", "known_error": "Seven anion vacancies' levels were 0.2 eV from measured ones on average."}, "notes": ["The remaining notes are on the crystal's structure and ground state.", "The gap in r²SCAN is typically 20 to 30% too narrow, by our tests."], "caution": "Some of these results are doubtful; see the notes after them.", "structure": {"cell": {"a": 9.507, "c": 7.773}, "sites": [["Ca", "3a", 0, 0, 0], ["Mg", "9d", 0.5438, 0, 0], ["C", "3b", 0, 0, 0.5], ["C", "9e", 0.4553, 0, 0.5], ["O", "9e", 0.5909, 0, 0.5], ["O", "9e", 0.8649, 0, 0.5], ["O", "18f", 0.0106, 0.2088, 0.1826]], "relaxed_in": "r²SCAN", "starting_structure": "a measured one from the Crystallography Open Database"}, "values": {"host_band_gap_eV": 10.15, "stable_charges": [2, 0, -1, -2], "further_charges_may_be_stable": true, "transition_levels": [{"charges": "+2/0", "above_valence_band_eV": 4.74, "below_conduction_band_eV": 5.41}, {"charges": "0/-1", "above_valence_band_eV": 8.02, "below_conduction_band_eV": 2.12}, {"charges": "-1/-2", "above_valence_band_eV": 9.08, "below_conduction_band_eV": 1.07}]}, "ground_state": {"method": "r²SCAN", "program": "our DFT code", "energy_above_hull_meV_per_atom": 5, "magnetic_order": "none"}, "notes_on_the_results": {"notes": ["Charges from +2 to −2 were calculated, in a supercell of 80 atoms whose images lie 9.5 Å apart. There, at one mean-value k-point, away from Γ, VASP relaxed 14 defect structures with PBEsol, and then, with r²SCAN, the best at each charge that the defect held. A relaxation stops, often at its first step in the second functional, once it is predicted to gain under 4 meV more in the first or 8 meV in the second, and that gain is counted. One that runs out of steps may have up to 50 meV left. The size correction (after Kumagai and Oba) uses a static permittivity of 7.8 to 8.5 by axis. Of three sites it is on the one that is lowest at a charge of +2, by 0.49 and 0.79 eV in PBEsol. Its other charges were started only there, and on another site its levels may differ.", "VASP then ran DD-RSH-CAM on five of the defect's structures and on the perfect cell, with the atoms held. Those are the states that were stable in r²SCAN or might become so, and the hybrid hasn't tested any other charge. The valence-band top is the perfect cell's highest level, moved by r²SCAN's step from its k-point to the true top, and the gap of 10.1 eV is DD-RSH-CAM's by our DFT code. DD-RSH-CAM's share of exact exchange falls from 100% at short range to 38% at long range, which is the inverse of the crystal's electronic permittivity, and is half way between at 0.3 Å.", "As the Fermi level rises through the gap, the defect's charge goes from +2 to 0, then −1, then −2. (+2/0) lies 4.74 eV above the valence-band top and 5.41 eV below the conduction-band bottom. It takes more than one electron at once, but there the charge +1 lies 0.09 eV higher, so near that a negative U isn't shown. (0/−1) lies 8.02 eV above the valence-band top and 2.12 eV below the conduction-band bottom. (−1/−2) lies 9.08 eV above the valence-band top and 1.07 eV below the conduction-band bottom.", "Counting from the valence-band top, the study from r²SCAN's energies, in HSE06's gap of 7.0 eV, has (+2/0) at 2.55 eV; (0/−1) at 5.77 eV; (−1/−2) at 6.49 eV. That puts (+2/0) 4.48 eV, (0/−1) 1.26 eV and (−1/−2) 0.54 eV below HSE06's conduction-band bottom.", "At a charge of +2, one O atom nearby moves 1.4 Å, to lie between two empty sites, and then has 2 C at 1.42 Å. At a charge of 0, one O atom nearby moves 2.9 Å, into the empty site (so that the vacancy is then on that atom's site), and then has 1 C at 1.28 Å and 1 Mg at 2.03 Å. At a charge of −1, with one unpaired electron and 67% of the atoms' spin on one C, one O atom nearby moves 3.0 Å, into the empty site (so that the vacancy is then on that atom's site), and then has 1 C at 1.28 Å and 1 Mg at 1.99 Å. At a charge of −2, its nearest C (at first 1.28 Å away) moves about 0.45 Å inwards.", "At a charge of −1, DD-RSH-CAM leaves a force of 2.7 eV/Å, net of any in the perfect cell, on an atom, so that state might gain up to some tenths of an eV by relaxing.", "At a charge of 0 and −1 the vacancy has moved from the site that is named to a neighbouring one, which may be of another kind. Only the nearest neighbours are listed, so longer bonds may be left out.", "In the study in r²SCAN, the last electron at a charge of −1 and −2 is bound hardly more deeply, if at all, than one that traps itself in the perfect crystal, which gains 1.60 eV with its self-interaction avoided. So it may belong or pass to the host, and those charges may not be stable. In our tests on nine oxides of Zn, Cd or main-group metals, DD-RSH-CAM's gap was always wider than the measured one, by 0.7 eV on average. So this gap may be too wide, and levels may lie nearer one edge or both than is given."]}, "run_times": {"this_property": ["Our DFT code, r²SCAN DFPT permittivity and Born charges with their ground state (20 atoms, 54 k-points, further k-points of its own for the field's response): 8 s on 16 vCPUs (AMD EPYC).", "Our DFT code, RPA@r²SCAN dielectric matrix at one q-point with its ground state (20 atoms, 4 k-points, 846 empty bands, 150 eV screening cutoff): 14 s on 16 vCPUs (AMD EPYC).", "Our DFT code, DD-RSH-CAM single point (20 atoms, 3×3×3 k-mesh): 13 s on 16 vCPUs (AMD EPYC).", "Our DFT code, DD-RSH-CAM's screened stand-in single point with band energies (20 atoms, 3×3×3 k-mesh, bands at 4 k-points): 44 s on 16 vCPUs (AMD EPYC).", "Our DFT code, r²SCAN single point (20 atoms, 54 k-points): 12 s on 4 vCPUs (AMD EPYC).", "Our DFT code, HSE06 single point with band energies (20 atoms, 3×3×3 k-mesh, bands at 4 k-points): 36 s on 16 vCPUs (AMD EPYC).", "Our DFT code, r²SCAN single point with band energies (20 atoms, 100 k-points, bands at 4 k-points): 14 s on 4 vCPUs (AMD EPYC).", "Our DFT code, r²SCAN DFPT Γ-point phonons, permittivity and Born charges with their ground state (20 atoms, 54 k-points, further k-points of its own for the field's response): 31 s on 16 vCPUs (AMD EPYC).", "pydefect, finite-size charge corrections, 20 runs: 2 to 3 s each on 4 vCPUs, summing to 45 s.", "Its runs, timed or not, include those on the perfect crystal, and the semilocal search for the defect's structures."]}}